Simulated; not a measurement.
{"formula": "Ga3AlN4", "space_group": "Cm", "property": "core-level binding energy in X-ray photoemission", "of": {"line": "Al 2p3/2"}, "method": {"name": "HSE06 without the valence electrons' spin–orbit coupling, with a core electron taken out of one atom in a supercell of 64 atoms, and the valence electrons relaxed (ΔSCF)", "program": "dft", "known_error": "In our tests without moments, this calculation in HSE06 missed 25 measured lines of B to Ti by 0.45 eV on average, mostly on the low side."}, "notes": ["The hole leaves the supercell charged. The DFT code adds 0.45 eV for its periodic images, with the electrons' permittivity of 5.0 to 5.2 that it gives in r²SCAN.", "Counted from the valence band's top, an energy tells as much of that top as of the atom's charge, and a spectrum that is counted from the Fermi level would lie higher.", "The energies are the calculation's own, with no measured line to set their scale. In the supercell, the DFT code's search for a lower state of the electrons was off. Satellites, vibrations and surfaces are left out.", "The remaining notes are on the crystal's structure and ground state.", "The gap in r²SCAN is typically 20 to 30% too narrow, by our tests."], "values": {"binding_energy_from_the_valence_band_top_eV": 71.25, "counted_from": "the valence band's top"}, "structure": {"cell": {"a": 11.647, "b": 3.164, "c": 5.477, "beta": 118.05}, "sites": [["Ga", "2a", 0, 0, 0], ["Ga", "2a", 0.2487, 0, 0.5817], ["Ga", "2a", 0.498, 0, 0.4964], ["Al", "2a", 0.7482, 0, 0.0808], ["N", "2a", 0.1908, 0, 0.1837], ["N", "2a", 0.4379, 0, 0.7712], ["N", "2a", 0.6879, 0, 0.6937], ["N", "2a", 0.9332, 0, 0.2651]], "relaxed_in": "r²SCAN", "starting_structure": "an ordered model of a disordered alloy, made by putting other elements into a structure from the Materials Project or the Crystallography Open Database and relaxing it with the learned potential PET-OMat"}, "ground_state": {"method": "r²SCAN", "program": "dft", "energy_above_hull_meV_per_atom": 4, "magnetic_order": "none"}, "notes_on_the_results": {"notes": ["The same calculation in plain r²SCAN gives 73.37 eV. Part of that difference is the core's own, and alike in all of the element's crystals."]}, "run_times": {"this_property": ["HSE06 single point (8 atoms, 64 k-points): 12 s on 16 vCPUs (AMD EPYC).", "r²SCAN DFPT permittivity and Born charges with their ground state (8 atoms, 243 k-points, further k-points of its own for the field's response): 14 s on 16 vCPUs (AMD EPYC).", "pydefect, image-charge correction: 2 s on 4 vCPUs (AMD EPYC).", "HSE06 ΔSCF core-level binding energy from a ground state and a spin-polarised core-hole run (64 atoms, 8 k-points): 19 min on 16 vCPUs (AMD EPYC).", "r²SCAN single point (8 atoms, 64 k-points): 4 s on 4 vCPUs (AMD EPYC).", "r²SCAN ΔSCF core-level binding energy from a ground state and a spin-polarised core-hole run (64 atoms, 8 k-points): 61 s on 16 vCPUs (AMD EPYC).", "Together these used 5.4 vCPU-hours."]}}